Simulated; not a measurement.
{"step": "SiH3N(CH3)2* → N(CH3)2* + SiH3*", "covered_by": "acac*, 4 in the cell, or 2.6 a nm²", "abbreviations": {"acac": "acetylacetonate, C5H7O2"}, "face": "CoSi(100)", "about": "Part of a network of reactions for the thermal atomic layer deposition of CoSi on itself. The slab was cut from the crystal at rev-vdW-DF2's lattice (a = 4.419 Å), and is 7.5 Å thick, with its lowest 50% of atoms held and Co and Si outermost. In rev-vdW-DF2 it had the lowest surface energy, by only 1 to 3%, of 29 endings of 6 low-index faces that aren't polar, each in its smallest cell, at chemical potentials midway between those of the film's equilibria with its two neighbouring solids. In rev-vdW-DF2's tests of this slab with Cl, CO and an adatom, a finer k-mesh than the energies' moved an energy of adsorption by up to 0.008 eV (0.5%), a wider cell (where the site was the same) by 0.005 eV (0.3%), and more held layers by 0.01 eV (0.7%), where the percentages are of those energies' mean size. The clean slab has no moment in rev-vdW-DF2, but r²SCAN+rVV10 has a magnetic state that is 20 meV an atom lower, which isn't used.", "method": "Plane-wave PAW DFT in our DFT code. rev-vdW-DF2 made the structures and vibrations, from starts that learned potentials proposed, and r²SCAN+rVV10, optB88-vdW and RPBE are single points on those structures. optB88-vdW is close kin to rev-vdW-DF2, so their agreement shows little. RPBE has no dispersion, so it binds large fragments too weakly, to the slab and to each other. A star marks what is adsorbed. Energies are electronic, with no zero-point energy unless they say so. PET-MAD ran with D3 dispersion. The slab is Co64Si64, with its lowest 64 atoms held, in a cell of 1.56 nm² by 25 Å, with a dipole correction. Its k-mesh is 2×2 shifted for structures and 2×2 shifted for energies, which are extrapolated from a Gaussian smearing of 0.2 eV. Each energy had a search for lower electronic states. rev-vdW-DF2's also tested for a magnet, and the other methods have spin only where it found one. In a bond or a structure the slab's atoms are marked (s) and the layer's (l), and z is from the slab's highest atom under the layer alone. Atoms count as bonded within 1.22 times the sum of their covalent radii plus 0.1 Å, and hollows of different stacking aren't told apart. Wavenumbers are with the slab held still, so by the reduced mass the stretch of a bond to one of its atoms is too low, by up to about half where that atom is much the lighter. The layer is held still too, so the stretch of a heavy atom's bond to one of its light atoms can be several times too low. The layer's copies are spectators, and whatever the equation names is added to them. Every structure has that same count, which stay whole on the slab but are arranged anew, and its energy is taken against the layer alone, as its own search arranged it, which needn't be the lowest way. What is added can squeeze the spectators into the rest of a small cell, which can cost more than on a wide face at this coverage. Only a metal atom that is added, bare or in a complex, may bond to spectators, and not if one of its ligands is their like. Any other bond to one counts as another species, and so as another step. Whether such a layer would form, or last at a process's temperature, isn't tested here. Each reactant and product is at its lowest found, in a cell of its own with the whole layer. But SiH3N(CH3)2* was sought by landing the free molecule, so a lower form may lie behind a barrier. A path may pass through such a form, and the values still count from the given one.", "the_layer_alone_in_rev-vdW-DF2": {"copies_by_their_bonds": {"C to 1 Co (×3); O to 1 Si (×2)": 1, "C to 1 Co (×2); O to 1 Si (×2)": 1, "C to 1 Co; C to 1 Co and 1 Si; O to 1 Si (×2)": 1, "O to 1 Co; O to 1 Si": 1}}, "search": "The learned potential PET-MAD began 18 scans and 40 guesses with the bonds half made, tried tops in 64 further arrangements of the spectators, and refined the lowest. DFT tried 2 of its lowest paths, and a lower one may exist. Moves between sites, of the spectators too, are taken to be faster than the step.", "known_errors": ["Against 15 barriers of small molecules on Ru, Rh, Ir and NiAl, derived from measurements (three are those of functionals that match molecular beams, one of them RPBE), the mean absolute error was 0.41 eV (46% of the mean size) in rev-vdW-DF2, 0.50 (55%) in r²SCAN+rVV10, 0.35 (39%) in optB88-vdW and 0.16 (18%) in RPBE. On average rev-vdW-DF2 put the 7 from the gas 0.56 eV (77%) too low, the 5 splittings on the surface 0.29 eV (31%) too low and the 3 recombinations 0.28 eV (22%) too high. In rev-vdW-DF2, 29 differences between them of over 0.2 eV (0.87 on average) were 58% off, and 86% had the right sign. So rev-vdW-DF2 missed our pass mark (0.2 eV and 25%, with differences under 50% off and 85% right in sign). RPBE met it. Trends between faces are barely tested. No measured case had a halogen, a precursor or a large ligand, or was on Mo or a silicide.", "That check is of clean faces. Among spectators only two values were checked, water's binding among O on Ru and CO's barrier to burning among O on Rh (with 0.44 of a layer, against the measured 0.5), and the mean absolute error was 0.18 eV (20% of the mean size) in rev-vdW-DF2, 0.33 (37%) in r²SCAN+rVV10, 0.18 (21%) in optB88-vdW and 0.27 (30%) in RPBE. These are too few for a pass.", "A lower arrangement may exist. A fragment that is no step's reactant has seldom had such a start.", "Of 161 random states and tops on covered faces, a search twice as long from another seed found one lower by over 0.1 eV for 29 (18%), by 1.12 eV at most, and only a higher one for 25. It found one for 1 of the 2 that had none.", "In 14 random cases with no spin in the narrower cells, VASP's r²SCAN+rVV10 gave the saddles' heights over their two ends within 0.008 eV of this program's on average (1.0% of their mean size), and 0.04 eV at worst."], "outcome": "On the lowest proposed path DFT couldn't converge this step's saddle, so the barrier is only an estimate, which may be too high or too low. The top is no stationary point: DFT relaxed it with its reacting coordinates held where PET-MAD's path was highest, and with springs on any other bond within the adsorbate that was about to part. ", "top_above_the_reactants_eV": {"clean": {"r²SCAN+rVV10": 1.12, "RPBE": 1.05}}, "top_above_the_free_molecule_eV": {"clean": {"r²SCAN+rVV10": -1.23, "optB88-vdW": -0.94, "RPBE": 0.24}}, "in_rev-vdW-DF2": {"apart": {"SiH3N(CH3)2*": "it lies clear of the slab", "SiH3*": "Si to 2 Co and 2 Si; H to 1 Co"}, "at_the_top": {"bonds_to_the_slab_Å": {"N5–Co(s)": [1.9], "Si10–Co(s)": [2.25, 2.52], "Si10–Si(s)": [2.6], "H13–Co(s)": [1.56]}, "own_bonds_Å": {"C1–N5": 1.44, "N5–C6": 1.45, "Si10–H11": 1.51, "Si10–H12": 1.5, "Si10–H13": 1.74}, "bader_charge_e": -0.27, "bader_charges_e": {"C1": 0.34, "N5": -0.99, "C6": 0.33, "Si10": 1.77}, "work_function_eV": {"the_layer_alone": 3.63, "with_it": 3.12}, "moment_of_the_cell_μB": 0.51, "wavenumbers_cm-1": "236i 98 116 136 167 209 242 258 283 315 348 444 468 515 592 732 939 946 1006 1031 1052 1066 1162 1201 1371 1391 1409 1416 1428 1433 1726 2054 2069 2808 2815 2845 2850 2995 3040", "to_the_nearest_spectators_Å": ["H8–H(l) 2.01", "H8–O(l) 2.40", "H4–H(l) 2.41"]}}, "notes": ["SiH3N(CH3)2* is bound differently on the clean face (N to 1 Si; Si to 1 Co and 1 Si; H to 1 Co), so the two faces' values are of unlike states.", "Some of the clean face's values are from a cell of another width.", "In RPBE the reactant lies above the free molecule at this structure, so barriers and rates from that state mean little there."], "doubts": ["Some of these results are doubtful; see the notes after them."], "notes_on_the_results": {"doubts": ["On PET-MAD 8 of 56 starts of SiH3N(CH3)2* broke up, so it may split where it reaches the slab, as most of those starts put it in a ready hole in the layer. Its state is only the lowest that stayed whole.", "In rev-vdW-DF2 2 of 5 starts of SiH3N(CH3)2* on the clean face didn't stay as they were. The lowest of those became SiH2N(CH3)2* + H*, 0.10 eV below the given state, which may be short-lived.", "On PET-MAD 37 of 112 starts of SiH3N(CH3)2* on the clean face broke up, so it may split as it lands. Its state is only the lowest that stayed whole.", "The top has a moment, but r²SCAN+rVV10 would make the whole slab a magnet. So that method ran without spin, and its energy includes rev-vdW-DF2's change with spin, of -0.01 eV."]}, "run_times": ["a search for a fragment's layers with the learned potential PET-MAD (268 atoms): 9,609 s on 16 vCPUs (AMD EPYC).", "anneals by molecular dynamics, and relaxations with a learned potential, and not DFT (184 atoms): 136 s on one shared H100.", "relaxations with a learned potential, and not DFT (184 atoms): 2 s on one shared H100.", "rev-vdW-DF2 relaxation of a slab in our DFT code, 4 runs (184 atoms): 421 to 984 s each on 16 vCPUs (AMD EPYC).", "rev-vdW-DF2 single point on a slab in our DFT code, with a search for lower electronic states, 5 runs (184 to 197 atoms): 63 to 2,833 s each on 16 vCPUs (AMD EPYC, Intel Xeon).", "a search for a fragment's poses with the learned potential PET-MAD (141 atoms): 1,476 s on 16 vCPUs (AMD EPYC).", "a search for a step's saddles with the learned potential PET-MAD, 2 runs (141 to 197 atoms): 2,743 to 6,094 s each on 16 vCPUs (Intel Xeon).", "a search for a fragment's poses among spectators with the learned potential PET-MAD (197 atoms): 3,993 s on 16 vCPUs (Intel Xeon).", "rev-vdW-DF2 search for a saddle and its ends in our DFT code, with the learned potential PET-MAD choosing the steps (197 atoms): 2,348 s on 16 vCPUs (Intel Xeon).", "r²SCAN+rVV10 single point on a slab in our DFT code, with a search for lower electronic states, 2 runs (184 to 197 atoms): 225 to 482 s each on 16 vCPUs (AMD EPYC, Intel Xeon).", "optB88-vdW single point on a slab in our DFT code, with a search for lower electronic states, 2 runs (184 to 197 atoms): 78 to 1,126 s each on 16 vCPUs (AMD EPYC).", "RPBE single point on a slab in our DFT code, with a search for lower electronic states, 2 runs (184 to 197 atoms): 103 to 688 s each on 16 vCPUs (AMD EPYC, Intel Xeon).", "rev-vdW-DF2 force constants of an adsorbate by finite differences in our DFT code, 3 runs (197 atoms): 878 to 1,396 s each on 16 vCPUs (AMD EPYC, Intel Xeon)."]}